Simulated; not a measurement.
{"material": "Nb₆C₅ on AlGaN₂(10-10)", "family": "contacts to nitride semiconductors", "design": {"semiconductor": "AlGaN2", "face": "(10-10)", "contact": "Nb6C5"}, "name": "Nb₆C₅ on AlGaN₂(10-10)", "semiconductor": "AlGaN2", "semiconductor_face": "(10-10)", "contact": "Nb6C5", "contact_structure": "relaxed from COD 1536531", "contact_space_group": "C2/m", "spin": "none, so any magnetic order is left out", "terminating_element": null, "segregated_element": null, "method": "Periodic cells of alternating semiconductor and contact, each with two interfaces and its own orientation of the contact, which takes the strain. The learned potential PET-MAD chose each cell's endings and arrangement. Our DFT code then relaxed all but the semiconductor's middle in r²SCAN (PAW, 480 eV). A barrier joins r²SCAN's Fermi level to the bulk's HSE06 band edges through the electrostatic potential in that middle, with spin–orbit coupling in the valence edge. It is the named face's, and the interface energy is the mean of that face's and the opposite one's. The interface energy is against the bulk semiconductor and the strained contact, whose strain energy is the learned potential's, at the chemical potentials given, which are in the middle of any range that is left free, and against the pure element for any added atoms. That with no reservoir has each cell at the potentials that favour it least, of those that the two crystals allow with the difference between the two mixed elements held as given. A relaxation has settled once its forces are under 0.12 eV/Å and the next step promises under 0.03 eV, or once they are under 0.35 eV/Å and two steps have gained under 0.03 eV.", "check_against_measurements": {"summary": "This method failed its comparison with measurements on such contacts. Against published electron barriers of 13 contacts on GaN and AlN, it was 1.16 eV off (root mean square), though studies of n-type and p-type layers differ by more than that among themselves. Within one study, the difference between two contacts was 1.00 eV off, which is worse than the 0.42 eV of predicting none. AlGaN₂, BN, most compounds and interface energies are unchecked. That comparison came before the search was made to favour stoichiometric faces, and a rerun of most of its cases was still worse than predicting none. The calculated gaps of GaN and AlN are 3.15 and 5.61 eV, against a measured 3.43 (Liu et al., MRS Proceedings) and 6.02 (Physical Review B 82, 075208, 2010). So these values are this method's, and aren't known to be a real contact's.", "properties": {}}, "notes": ["this face is nonpolar, but the ordered crystal's two sides differ, so the barrier is one side's, and is rough, as the potential's slope in the semiconductor's middle is followed in a straight line to the face", "every interface is clean and at 0 K; the search lets the outer 3 to 4 Å of each crystal mix, which for a reactive metal can take up most or all of the contact, as that may be only 11 Å thick", "the search is short and can miss the lowest arrangement, and the barriers have no image lowering or band bending", "the k-mesh is shifted to leave out the zone's centre, so states at a band's very edge aren't sampled; a negative barrier means that the Fermi level lies in the band, and its size is rough", "VASP supplied the band edges' small steps from the k-mesh to the true extrema, and the spin–orbit shift", "the two mixed elements' chemical potentials differ as the energies of formation of AlN and GaN do, or as nearly as the contact allows", "in choosing the cells, any more or less N than a stoichiometric face has was priced at whichever end of the semiconductor's range of chemical potentials favours it least", "AlGaN₂ is an ordered crystal, which stands for the alloy with equal parts"], "electron_barrier_eV": 1.58, "hole_barrier_eV": 2.6, "hse06_band_gap_eV": 4.18, "interface_energy_J_per_m2": 1.45, "interface_energy_with_no_reservoir_J_per_m2": 2.18, "values_are": "means over the cells", "cells_without_a_result": 0, "barrier_standard_error_eV": 0.19, "barrier_standard_error_is": "from the 0.27 eV by which such a contact's cells usually scatter", "chemical_potentials_against_the_elements_eV": {"Al": -2.6, "Ga": -0.65, "N": -0.65, "Nb": -0.69, "C": -0.83}, "cells": [{"contact_face": "(11-1)", "contact_strains_percent": [-0.4, -2.9], "area_angstrom2": 64.1, "formula": "C30Al32Ga36N69Nb44", "electron_barrier_eV": 1.6, "hole_barrier_eV": 2.59, "interface_energy_J_per_m2": 1.26, "rough_electron_barrier_at_the_opposite_face_eV": 1.31, "k_mesh": [4, 4, 1], "largest_force_eV_per_angstrom": 0.102, "relaxation_settled": true, "thickest_mixed_layer_angstrom": 0.7, "contact_atoms": 74, "contact_atoms_over_3.6_angstrom_from_the_semiconductors": 46, "structure_from_the_learned_potential": {"lattice_angstrom": [[-6.291, 0.0, 0.0], [-3.145, -10.195, 0.0], [3.929, 2.985, 38.22]], "species": ["Nb", "Nb", "Nb", "Nb", "C", "C", "C", "C", "Nb", "Nb", "Nb", "Nb", "Nb", "Nb", "Nb", "Nb", "Ga", "Ga", "Ga", "Ga", "N", "N", "N", "N", "N", "N", "N", "N", "Al", "Al", "Al", "Al", "Ga", "Ga", "Ga", "Ga", "N", "N", "N", "N", "Al", "N", "Al", "N", "Al", "N", "Al", "N", "Ga", "N", "Ga", "N", "Ga", "N", "Ga", "N", "Al", "N", "Al", "N", "Al", "N", "Al", "N", "Ga", "N", "Ga", "N", "Ga", "N", "Ga", "N", "Al", "N", "Al", "N", "Al", "N", "Al", "N", "Ga", "N", "Ga", "N", "Ga", "N", "Ga", "N", "Al", "N", "Al", "N", "Al", "N", "Al", "N", "Ga", "N", "Ga", "N", "Ga", "N", "Ga", "N", "Al", "N", "Al", "N", "Al", "N", "Al", "N", "Ga", "N", "Ga", "N", "Ga", "N", "Ga", "N", "Al", "Al", "Al", "Al", "N", "N", "N", "N", "N", "N", "N", "N", "Ga", "Ga", "Ga", "Ga", "Al", "Al", "Al", "Al", "N", "N", "N", "N", "N", "N", "N", "N", "Ga", "Ga", "Ga", "Ga", "Nb", "Nb", "Nb", "Nb", "C", "C", "N", "Nb", "Nb", "Nb", "Nb", "C", "C", "C", "C", "Nb", "Nb", "Nb", "Nb", "C", "C", "C", "C", "Nb", "Nb", "Nb", "Nb", "C", "C", "Nb", "Nb", "Nb", "Nb", "C", "C", "C", "C", "Nb", "Nb", "Nb", "Nb", "C", "C", "C", "C", "Nb", "Nb", "Nb", "Nb", "C", "C", "Nb", "Nb", "Nb", "Nb", "C", "C", "C", "C"], "cartesian_positions_angstrom": [[-3.945, -9.434, -14.331], [-2.333, -4.339, -14.332], [-7.099, -9.408, -14.241], [-5.485, -4.312, -14.24], [-7.081, -5.709, -13.513], [-5.508, -0.604, -13.509], [-3.921, -5.701, -13.511], [-2.35, -0.606, -13.506], [-5.537, -7.082, -12.963], [-3.903, -1.988, -12.96], [-2.381, -7.081, -12.936], [-0.745, -1.983, -12.933], [-5.752, -9.757, -11.594], [-6.824, -4.663, -11.587], [-3.683, -4.671, -11.586], [-8.896, -9.762, -11.582], [-5.082, -2.413, -10.569], [-4.356, -7.505, -10.563], [-1.937, -2.414, -10.557], [-7.505, -7.51, -10.557], [-4.207, -9.559, -10.322], [-5.231, -4.468, -10.321], [-2.086, -4.469, -10.323], [-7.35, -9.564, -10.32], [-4.802, -1.878, -8.702], [-1.658, -1.876, -8.696], [-4.636, -6.973, -8.697], [-7.78, -6.974, -8.694], [-1.468, 0.008, -8.575], [-4.613, 0.005, -8.572], [-1.677, -5.09, -8.573], [-4.822, -5.09, -8.572], [-6.361, -2.556, -7.748], [-3.217, -2.556, -7.747], [-6.221, -7.655, -7.746], [-3.076, -7.655, -7.747], [-3.05, -9.611, -7.687], [-6.195, -9.611, -7.686], [-6.386, -4.512, -7.687], [-3.24, -4.513, -7.686], [-3.158, -5.09, -5.877], [-3.135, -6.985, -5.932], [-6.303, -5.089, -5.877], [-6.28, -6.984, -5.931], [-3.132, -10.188, -5.877], [-6.302, -1.887, -5.932], [-6.277, -10.187, -5.877], [-3.157, -1.887, -5.932], [-4.718, -7.645, -4.994], [-4.718, -9.611, -4.994], [-7.864, -7.645, -4.994], [-7.864, -9.611, -4.994], [-1.573, -2.548, -4.994], [-1.573, -4.514, -4.994], [-4.718, -2.548, -4.994], [-4.718, -4.514, -4.994], [-1.573, -5.086, -3.178], [-7.864, -6.978, -3.178], [-4.718, -5.086, -3.178], [-4.718, -6.978, -3.178], [-7.864, -10.184, -3.178], [-4.718, -1.881, -3.178], [-4.718, -10.184, -3.178], [-1.573, -1.881, -3.178], [-3.145, -7.645, -2.27], [-3.145, -9.611, -2.27], [-6.291, -7.645, -2.27], [-6.291, -9.611, -2.27], [-6.291, -2.548, -2.27], [-6.291, -4.514, -2.27], [-3.145, -2.548, -2.27], [-3.145, -4.514, -2.27], [-6.291, -5.086, -0.454], [-6.291, -6.978, -0.454], [-3.145, -5.086, -0.454], [-3.145, -6.978, -0.454], [-6.291, -10.184, -0.454], [-3.145, -1.881, -0.454], [-3.145, -10.184, -0.454], [-6.291, -1.881, -0.454], [-7.864, -7.645, 0.454], [-7.864, -9.611, 0.454], [-4.718, -7.645, 0.454], [-4.718, -9.611, 0.454], [-4.718, -2.548, 0.454], [-4.718, -4.514, 0.454], [-1.573, -2.548, 0.454], [-1.573, -4.514, 0.454], [-4.718, -5.086, 2.27], [-4.718, -6.978, 2.27], [-1.573, -5.086, 2.27], [-7.864, -6.978, 2.27], [-4.718, -10.184, 2.27], [-1.573, -1.881, 2.27], [-7.864, -10.184, 2.27], [-4.718, -1.881, 2.27], [-6.291, -7.645, 3.178], [-6.291, -9.611, 3.178], [-3.145, -7.645, 3.178], [-3.145, -9.611, 3.178], [-3.145, -2.548, 3.178], [-3.145, -4.514, 3.178], [-6.291, -2.548, 3.178], [-6.291, -4.514, 3.178], [-3.145, -5.086, 4.994], [-3.145, -6.978, 4.994], [-6.291, -5.086, 4.994], [-6.291, -6.978, 4.994], [-3.145, -10.184, 4.994], [-6.291, -1.881, 4.994], [-6.291, -10.184, 4.994], [-3.145, -1.881, 4.994], [-4.718, -7.639, 5.901], [-4.719, -9.604, 5.894], [-7.863, -7.64, 5.9], [-7.864, -9.604, 5.894], [-1.572, -2.543, 5.9], [-1.573, -4.508, 5.897], [-4.718, -2.543, 5.901], [-4.719, -4.508, 5.901], [-4.717, 0.01, 7.687], [-1.574, 0.01, 7.687], [-7.862, -5.084, 7.689], [-4.717, -5.083, 7.697], [-1.573, -1.882, 7.736], [-4.72, -1.884, 7.739], [-4.718, -6.977, 7.744], [-7.861, -6.978, 7.744], [-3.146, -9.611, 8.58], [-6.292, -9.614, 8.587], [-3.139, -4.5, 8.597], [-6.296, -4.5, 8.6], [-3.143, -7.652, 8.643], [-6.289, -7.655, 8.647], [-3.144, -2.532, 8.65], [-6.294, -2.532, 8.652], [-3.138, -5.088, 10.35], [-6.293, -5.091, 10.353], [-6.286, 0.02, 10.36], [-3.153, 0.016, 10.373], [-3.143, -6.952, 10.49], [-3.14, -1.873, 10.495], [-6.279, -6.955, 10.497], [-6.301, -1.868, 10.502], [-4.719, -9.543, 11.189], [-7.868, -9.525, 11.197], [-4.717, -4.479, 11.283], [-1.574, -4.539, 11.382], [-4.707, -7.542, 11.464], [-4.718, -2.506, 11.469], [-1.578, -2.493, 11.518], [-7.857, -7.471, 11.524], [-3.226, -4.484, 13.111], [-6.24, -4.473, 13.111], [-4.705, -9.7, 13.211], [-7.89, -9.655, 13.222], [-4.74, -5.848, 13.709], [-3.163, -0.709, 13.751], [-6.29, -0.707, 13.78], [-3.209, -7.258, 14.395], [-1.608, -2.171, 14.419], [-6.261, -7.246, 14.435], [-4.717, -2.123, 14.458], [-6.306, -3.573, 15.022], [-3.163, -3.57, 15.029], [-7.878, -8.619, 15.114], [-4.738, -8.608, 15.114], [-4.731, -4.953, 15.727], [-6.307, -10.039, 15.783], [-1.593, -4.925, 15.843], [-3.157, -9.996, 15.892], [-4.73, -1.252, 16.472], [-6.3, -6.358, 16.428], [-3.167, -6.376, 16.437], [-1.588, -1.272, 16.472], [-6.338, -2.625, 17.068], [-7.911, -7.7, 17.082], [-3.125, -2.599, 17.096], [-4.698, -7.672, 17.127], [-1.584, -4.049, 17.816], [-3.156, -9.122, 17.874], [-6.334, -5.516, 18.511], [-4.763, -0.418, 18.532], [-3.12, -5.482, 18.56], [-1.546, -0.391, 18.572], [-6.295, -1.731, 19.18], [-7.867, -6.819, 19.19], [-4.732, -6.838, 19.201], [-3.158, -1.751, 19.185], [-1.581, -3.174, 19.755], [-3.15, -8.259, 19.787], [-4.724, -3.094, 19.984], [-6.297, -8.187, 19.992], [-4.717, -9.614, 20.572], [-3.145, -4.517, 20.563], [-6.303, -4.537, 20.572], [-7.874, -9.635, 20.584], [-3.18, -0.779, 21.19], [-4.756, -5.873, 21.199], [-6.265, -0.753, 21.246], [-7.836, -5.844, 21.238], [-4.717, -2.226, 21.926], [-6.29, -7.32, 21.931], [-3.175, -3.677, 22.64], [-4.744, -8.775, 22.647], [-6.269, -3.643, 22.668], [-7.832, -8.744, 22.674], [-6.28, -10.098, 23.295], [-4.729, -4.991, 23.294], [-1.585, -5.017, 23.308], [-3.138, -10.109, 23.309]]}, "structure_relaxed_in_r2scan": {"lattice_angstrom": [[-6.291, 0.0, 0.0], [-3.145, -10.195, 0.0], [3.921, 2.958, 38.173]], "species": ["Nb", "Nb", "Nb", "Nb", "C", "C", "C", "C", "Nb", "Nb", "Nb", "Nb", "Nb", "Nb", "Nb", "Nb", "Ga", "Ga", "Ga", "Ga", "N", "N", "N", "N", "N", "N", "N", "N", "Al", "Al", "Al", "Al", "Ga", "Ga", "Ga", "Ga", "N", "N", "N", "N", "Al", "N", "Al", "N", "Al", "N", "Al", "N", "Ga", "N", "Ga", "N", "Ga", "N", "Ga", "N", "Al", "N", "Al", "N", "Al", "N", "Al", "N", "Ga", "N", "Ga", "N", "Ga", "N", "Ga", "N", "Al", "N", "Al", "N", "Al", "N", "Al", "N", "Ga", "N", "Ga", "N", "Ga", "N", "Ga", "N", "Al", "N", "Al", "N", "Al", "N", "Al", "N", "Ga", "N", "Ga", "N", "Ga", "N", "Ga", "N", "Al", "N", "Al", "N", "Al", "N", "Al", "N", "Ga", "N", "Ga", "N", "Ga", "N", "Ga", "N", "Al", "Al", "Al", "Al", "N", "N", "N", "N", "N", "N", "N", "N", "Ga", "Ga", "Ga", "Ga", "Al", "Al", "Al", "Al", "N", "N", "N", "N", "N", "N", "N", "N", "Ga", "Ga", "Ga", "Ga", "Nb", "Nb", "Nb", "Nb", "C", "C", "N", "Nb", "Nb", "Nb", "Nb", "C", "C", "C", "C", "Nb", "Nb", "Nb", "Nb", "C", "C", "C", "C", "Nb", "Nb", "Nb", "Nb", "C", "C", "Nb", "Nb", "Nb", "Nb", "C", "C", "C", "C", "Nb", "Nb", "Nb", "Nb", "C", "C", "C", "C", "Nb", "Nb", "Nb", "Nb", "C", "C", "Nb", "Nb", "Nb", "Nb", "C", "C", "C", "C"], "cartesian_positions_angstrom": [[-3.923, -9.412, -14.333], [-2.339, -4.315, -14.33], [-7.076, -9.382, -14.235], [-5.488, -4.29, -14.233], [-7.068, -5.664, -13.495], [-5.509, -0.568, -13.499], [-3.909, -5.666, -13.51], [-2.35, -0.564, -13.499], [-5.517, -7.031, -12.95], [-3.909, -1.939, -12.944], [-2.377, -7.047, -12.912], [-0.763, -1.945, -12.908], [-5.773, -9.719, -11.599], [-6.804, -4.618, -11.59], [-3.676, -4.632, -11.584], [-8.912, -9.718, -11.581], [-5.095, -2.386, -10.574], [-4.34, -7.485, -10.576], [-1.964, -2.393, -10.57], [-7.474, -7.488, -10.568], [-4.216, -9.56, -10.318], [-5.211, -4.46, -10.314], [-2.073, -4.478, -10.322], [-7.363, -9.578, -10.32], [-4.8, -1.882, -8.684], [-1.656, -1.883, -8.685], [-4.638, -6.978, -8.687], [-7.781, -6.982, -8.685], [-1.477, -0.001, -8.581], [-4.623, -0.002, -8.575], [-1.668, -5.1, -8.58], [-4.812, -5.097, -8.575], [-6.36, -2.558, -7.753], [-3.214, -2.558, -7.751], [-6.222, -7.656, -7.75], [-3.078, -7.656, -7.753], [-3.056, -9.611, -7.685], [-6.201, -9.61, -7.686], [-6.381, -4.513, -7.686], [-3.234, -4.513, -7.685], [-3.157, -5.092, -5.885], [-3.134, -6.987, -5.925], [-6.303, -5.091, -5.886], [-6.279, -6.986, -5.923], [-3.134, -10.189, -5.886], [-6.302, -1.89, -5.924], [-6.279, -10.189, -5.886], [-3.157, -1.889, -5.923], [-4.718, -7.645, -4.994], [-4.718, -9.611, -4.994], [-7.864, -7.645, -4.994], [-7.864, -9.611, -4.994], [-1.573, -2.548, -4.994], [-1.573, -4.514, -4.994], [-4.718, -2.548, -4.994], [-4.718, -4.514, -4.994], [-1.573, -5.086, -3.178], [-7.864, -6.978, -3.178], [-4.718, -5.086, -3.178], [-4.718, -6.978, -3.178], [-7.864, -10.184, -3.178], [-4.718, -1.881, -3.178], [-4.718, -10.184, -3.178], [-1.573, -1.881, -3.178], [-3.145, -7.645, -2.27], [-3.145, -9.611, -2.27], [-6.291, -7.645, -2.27], [-6.291, -9.611, -2.27], [-6.291, -2.548, -2.27], [-6.291, -4.514, -2.27], [-3.145, -2.548, -2.27], [-3.145, -4.514, -2.27], [-6.291, -5.086, -0.454], [-6.291, -6.978, -0.454], [-3.145, -5.086, -0.454], [-3.145, -6.978, -0.454], [-6.291, -10.184, -0.454], [-3.145, -1.881, -0.454], [-3.145, -10.184, -0.454], [-6.291, -1.881, -0.454], [-7.864, -7.645, 0.454], [-7.864, -9.611, 0.454], [-4.718, -7.645, 0.454], [-4.718, -9.611, 0.454], [-4.718, -2.548, 0.454], [-4.718, -4.514, 0.454], [-1.573, -2.548, 0.454], [-1.573, -4.514, 0.454], [-4.718, -5.086, 2.27], [-4.718, -6.978, 2.27], [-1.573, -5.086, 2.27], [-7.864, -6.978, 2.27], [-4.718, -10.184, 2.27], [-1.573, -1.881, 2.27], [-7.864, -10.184, 2.27], [-4.718, -1.881, 2.27], [-6.291, -7.645, 3.178], [-6.291, -9.611, 3.178], [-3.145, -7.645, 3.178], [-3.145, -9.611, 3.178], [-3.145, -2.548, 3.178], [-3.145, -4.514, 3.178], [-6.291, -2.548, 3.178], [-6.291, -4.514, 3.178], [-3.145, -5.086, 4.994], [-3.145, -6.978, 4.994], [-6.291, -5.086, 4.994], [-6.291, -6.978, 4.994], [-3.145, -10.184, 4.994], [-6.291, -1.881, 4.994], [-6.291, -10.184, 4.994], [-3.145, -1.881, 4.994], [-4.719, -7.639, 5.913], [-4.719, -9.602, 5.888], [-7.864, -7.64, 5.911], [-7.864, -9.602, 5.885], [-1.573, -2.54, 5.913], [-1.573, -4.504, 5.893], [-4.719, -2.541, 5.913], [-4.718, -4.505, 5.897], [-4.72, 0.021, 7.689], [-1.577, 0.023, 7.693], [-7.866, -5.074, 7.696], [-4.721, -5.074, 7.703], [-1.575, -1.873, 7.738], [-4.721, -1.875, 7.738], [-4.724, -6.968, 7.74], [-7.865, -6.967, 7.737], [-3.146, -9.591, 8.568], [-6.296, -9.596, 8.575], [-3.142, -4.484, 8.596], [-6.3, -4.483, 8.597], [-3.147, -7.635, 8.657], [-6.298, -7.64, 8.664], [-3.147, -2.521, 8.668], [-6.294, -2.519, 8.671], [-3.153, -5.068, 10.366], [-6.294, -5.072, 10.364], [-6.284, 0.038, 10.362], [-3.163, 0.028, 10.377], [-3.158, -6.936, 10.482], [-3.149, -1.859, 10.498], [-6.298, -6.938, 10.492], [-6.294, -1.846, 10.503], [-4.723, -9.546, 11.155], [-7.87, -9.506, 11.178], [-4.724, -4.466, 11.284], [-1.574, -4.513, 11.387], [-4.725, -7.565, 11.466], [-4.718, -2.477, 11.516], [-1.58, -2.443, 11.54], [-7.879, -7.484, 11.54], [-3.16, -4.523, 13.13], [-6.245, -4.488, 13.119], [-4.704, -9.744, 13.18], [-7.887, -9.683, 13.212], [-4.733, -5.858, 13.74], [-3.163, -0.765, 13.741], [-6.281, -0.723, 13.809], [-3.194, -7.301, 14.399], [-1.595, -2.173, 14.412], [-6.233, -7.306, 14.438], [-4.707, -2.144, 14.441], [-6.294, -3.594, 15.038], [-3.147, -3.6, 15.038], [-7.866, -8.663, 15.107], [-4.717, -8.638, 15.1], [-4.719, -4.994, 15.716], [-6.3, -10.078, 15.76], [-1.582, -4.96, 15.869], [-3.141, -10.04, 15.872], [-4.722, -1.265, 16.46], [-6.29, -6.376, 16.418], [-3.153, -6.385, 16.425], [-1.576, -1.287, 16.468], [-6.332, -2.634, 17.065], [-7.906, -7.705, 17.072], [-3.117, -2.605, 17.09], [-4.681, -7.686, 17.116], [-1.585, -4.057, 17.806], [-3.142, -9.142, 17.85], [-6.326, -5.536, 18.501], [-4.757, -0.438, 18.518], [-3.109, -5.501, 18.552], [-1.533, -0.408, 18.562], [-6.282, -1.745, 19.168], [-7.856, -6.833, 19.178], [-4.729, -6.851, 19.186], [-3.148, -1.762, 19.172], [-1.569, -3.182, 19.737], [-3.142, -8.273, 19.76], [-4.72, -3.094, 19.97], [-6.29, -8.185, 19.991], [-4.712, -9.611, 20.546], [-3.138, -4.514, 20.538], [-6.296, -4.532, 20.542], [-7.862, -9.631, 20.554], [-3.168, -0.772, 21.164], [-4.747, -5.866, 21.169], [-6.254, -0.749, 21.218], [-7.831, -5.84, 21.209], [-4.711, -2.221, 21.892], [-6.283, -7.316, 21.892], [-3.181, -3.681, 22.615], [-4.75, -8.78, 22.625], [-6.266, -3.645, 22.636], [-7.835, -8.744, 22.643], [-6.286, -10.099, 23.288], [-4.724, -4.997, 23.284], [-1.576, -5.018, 23.293], [-3.144, -10.113, 23.296]]}}, {"contact_face": "(11-1)", "contact_strains_percent": [-0.4, -2.9], "area_angstrom2": 64.1, "formula": "C30Al32Ga36N68Nb44", "electron_barrier_eV": 1.57, "hole_barrier_eV": 2.62, "interface_energy_J_per_m2": 1.64, "rough_electron_barrier_at_the_opposite_face_eV": 1.21, "k_mesh": [4, 4, 1], "largest_force_eV_per_angstrom": 0.109, "relaxation_settled": true, "thickest_mixed_layer_angstrom": 0.0, "contact_atoms": 74, "contact_atoms_over_3.6_angstrom_from_the_semiconductors": 52, "structure_from_the_learned_potential": {"lattice_angstrom": [[-6.291, 0.0, 0.0], [-3.145, -10.195, 0.0], [-3.962, -2.886, 38.249]], "species": ["Nb", "Nb", "Nb", "Nb", "C", "C", "C", "C", "Nb", "Nb", "Nb", "Nb", "Nb", "Nb", "Nb", "Nb", "Ga", "Ga", "Ga", "Ga", "N", "N", "N", "N", "N", "N", "N", "N", "Al", "Al", "Al", "Al", "Ga", "Ga", "Ga", "Ga", "N", "N", "N", "N", "Al", "N", "Al", "N", "Al", "N", "Al", "N", "Ga", "N", "Ga", "N", "Ga", "N", "Ga", "N", "Al", "N", "Al", "N", "Al", "N", "Al", "N", "Ga", "N", "Ga", "N", "Ga", "N", "Ga", "N", "Al", "N", "Al", "N", "Al", "N", "Al", "N", "Ga", "N", "Ga", "N", "Ga", "N", "Ga", "N", "Al", "N", "Al", "N", "Al", "N", "Al", "N", "Ga", "N", "Ga", "N", "Ga", "N", "Ga", "N", "Al", "N", "Al", "N", "Al", "N", "Al", "N", "Ga", "N", "Ga", "N", "Ga", "N", "Ga", "N", "Al", "Al", "Al", "Al", "N", "N", "N", "N", "N", "N", "N", "N", "Ga", "Ga", "Ga", "Ga", "Al", "Al", "Al", "Al", "N", "N", "N", "N", "N", "N", "N", "N", "Ga", "Ga", "Ga", "Ga", "Nb", "Nb", "Nb", "Nb", "C", "C", "Nb", "Nb", "Nb", "Nb", "C", "C", "C", "C", "Nb", "Nb", "Nb", "Nb", "C", "C", "C", "C", "Nb", "Nb", "Nb", "Nb", "C", "C", "Nb", "Nb", "Nb", "Nb", "C", "C", "C", "C", "Nb", "Nb", "Nb", "Nb", "C", "C", "C", "C", "Nb", "Nb", "Nb", "Nb", "C", "C", "Nb", "Nb", "Nb", "Nb", "C", "C", "C", "C"], "cartesian_positions_angstrom": [[-5.485, -10.065, -14.36], [-3.949, -4.966, -14.363], [-7.088, -4.993, -14.271], [-8.622, -10.092, -14.267], [-7.068, -8.697, -13.546], [-5.49, -3.596, -13.546], [-2.358, -3.606, -13.545], [-3.934, -8.698, -13.544], [-2.38, -7.316, -13.013], [-0.744, -2.221, -13.009], [-5.535, -7.32, -12.985], [-3.896, -2.223, -12.982], [-3.719, -9.718, -11.601], [-5.71, -4.627, -11.6], [-2.562, -4.621, -11.599], [-6.866, -9.711, -11.592], [-1.959, -1.872, -10.626], [-7.486, -6.972, -10.623], [-5.101, -1.867, -10.62], [-4.34, -6.973, -10.612], [-5.275, -9.92, -10.366], [-4.156, -4.828, -10.366], [-7.301, -4.826, -10.364], [-8.421, -9.914, -10.362], [-1.646, -1.885, -8.679], [-7.793, -6.984, -8.675], [-4.792, -1.884, -8.675], [-4.647, -6.982, -8.669], [-1.681, 0.007, -8.54], [-4.607, -5.089, -8.538], [-7.753, -5.091, -8.538], [-4.827, 0.008, -8.536], [-3.195, -2.556, -7.76], [-6.342, -2.556, -7.759], [-6.243, -7.655, -7.756], [-3.096, -7.655, -7.755], [-3.054, -4.506, -7.683], [-6.38, -9.605, -7.683], [-6.199, -4.507, -7.683], [-3.236, -9.605, -7.682], [-3.13, -5.092, -5.871], [-3.135, -6.987, -5.934], [-6.276, -5.093, -5.871], [-6.281, -6.988, -5.934], [-3.16, -10.191, -5.871], [-6.302, -1.89, -5.935], [-6.304, -10.191, -5.871], [-3.156, -1.89, -5.936], [-4.718, -7.645, -4.994], [-4.718, -9.611, -4.994], [-7.864, -7.645, -4.994], [-7.864, -9.611, -4.994], [-1.573, -2.548, -4.994], [-1.573, -4.514, -4.994], [-4.718, -2.548, -4.994], [-4.718, -4.514, -4.994], [-1.573, -5.086, -3.178], [-7.864, -6.978, -3.178], [-4.718, -5.086, -3.178], [-4.718, -6.978, -3.178], [-7.864, -10.184, -3.178], [-4.718, -1.881, -3.178], [-4.718, -10.184, -3.178], [-1.573, -1.881, -3.178], [-3.145, -7.645, -2.27], [-3.145, -9.611, -2.27], [-6.291, -7.645, -2.27], [-6.291, -9.611, -2.27], [-6.291, -2.548, -2.27], [-6.291, -4.514, -2.27], [-3.145, -2.548, -2.27], [-3.145, -4.514, -2.27], [-6.291, -5.086, -0.454], [-6.291, -6.978, -0.454], [-3.145, -5.086, -0.454], [-3.145, -6.978, -0.454], [-6.291, -10.184, -0.454], [-3.145, -1.881, -0.454], [-3.145, -10.184, -0.454], [-6.291, -1.881, -0.454], [-7.864, -7.645, 0.454], [-7.864, -9.611, 0.454], [-4.718, -7.645, 0.454], [-4.718, -9.611, 0.454], [-4.718, -2.548, 0.454], [-4.718, -4.514, 0.454], [-1.573, -2.548, 0.454], [-1.573, -4.514, 0.454], [-4.718, -5.086, 2.27], [-4.718, -6.978, 2.27], [-1.573, -5.086, 2.27], [-7.864, -6.978, 2.27], [-4.718, -10.184, 2.27], [-1.573, -1.881, 2.27], [-7.864, -10.184, 2.27], [-4.718, -1.881, 2.27], [-6.291, -7.645, 3.178], [-6.291, -9.611, 3.178], [-3.145, -7.645, 3.178], [-3.145, -9.611, 3.178], [-3.145, -2.548, 3.178], [-3.145, -4.514, 3.178], [-6.291, -2.548, 3.178], [-6.291, -4.514, 3.178], [-3.145, -5.086, 4.994], [-3.145, -6.978, 4.994], [-6.291, -5.086, 4.994], [-6.291, -6.978, 4.994], [-3.145, -10.184, 4.994], [-6.291, -1.881, 4.994], [-6.291, -10.184, 4.994], [-3.145, -1.881, 4.994], [-4.717, -7.643, 5.901], [-4.718, -9.608, 5.897], [-7.864, -7.64, 5.903], [-7.864, -9.606, 5.898], [-1.572, -2.543, 5.903], [-1.574, -4.509, 5.904], [-4.718, -2.541, 5.9], [-4.718, -4.506, 5.897], [-4.717, -5.089, 7.681], [-1.571, 0.01, 7.69], [-4.719, 0.016, 7.691], [-7.864, -5.087, 7.694], [-4.714, -6.98, 7.74], [-7.868, -6.979, 7.745], [-4.717, -1.879, 7.742], [-1.572, -1.886, 7.746], [-6.289, -9.614, 8.584], [-6.283, -4.492, 8.59], [-3.147, -9.617, 8.595], [-3.155, -4.5, 8.597], [-6.289, -7.652, 8.639], [-3.15, -2.538, 8.648], [-6.283, -2.532, 8.65], [-3.146, -7.655, 8.659], [-6.269, -5.082, 10.338], [-3.166, -5.097, 10.344], [-3.144, 0.015, 10.363], [-6.292, 0.012, 10.38], [-6.282, -6.945, 10.461], [-3.151, -6.963, 10.506], [-3.143, -1.88, 10.512], [-6.282, -1.884, 10.523], [-7.856, -9.56, 11.19], [-4.726, -9.566, 11.204], [-1.578, -4.528, 11.29], [-4.718, -4.481, 11.414], [-1.57, -2.551, 11.418], [-7.837, -7.475, 11.521], [-4.74, -7.477, 11.524], [-4.709, -2.439, 11.6], [-3.081, -4.688, 13.105], [-6.373, -4.75, 13.112], [-7.929, -9.769, 13.194], [-4.675, -9.711, 13.199], [-1.56, -3.276, 13.632], [-3.138, -8.45, 13.768], [-3.125, -1.924, 14.425], [-4.659, -7.03, 14.444], [-6.32, -1.938, 14.461], [-7.924, -7.052, 14.463], [-6.293, -5.66, 15.017], [-3.145, -5.649, 15.038], [-4.723, -0.574, 15.111], [-1.576, -0.588, 15.108], [-1.571, -4.233, 15.693], [-3.145, -9.361, 15.789], [-4.725, -4.279, 15.836], [-6.3, -9.391, 15.881], [-7.872, -7.942, 16.462], [-6.301, -2.854, 16.428], [-3.143, -2.833, 16.426], [-4.718, -7.922, 16.461], [-6.265, -6.577, 17.047], [-4.689, -1.502, 17.081], [-3.179, -6.599, 17.121], [-1.61, -1.529, 17.119], [-4.73, -5.152, 17.808], [-3.154, -0.068, 17.833], [-6.269, -3.689, 18.509], [-7.838, -8.781, 18.521], [-3.187, -3.719, 18.55], [-4.764, -8.808, 18.556], [-6.308, -7.469, 19.167], [-4.735, -2.385, 19.181], [-1.581, -2.364, 19.194], [-3.155, -7.451, 19.184], [-4.738, -6.025, 19.754], [-3.164, -0.935, 19.768], [-7.878, -6.105, 19.979], [-6.306, -1.014, 19.983], [-4.74, -9.784, 20.56], [-3.167, -4.685, 20.557], [-6.301, -4.665, 20.568], [-7.875, -9.763, 20.572], [-3.13, -8.425, 21.181], [-1.555, -3.329, 21.19], [-6.339, -8.448, 21.235], [-4.765, -3.355, 21.23], [-7.888, -6.98, 21.92], [-6.316, -1.885, 21.923], [-3.139, -5.527, 22.635], [-1.572, -0.431, 22.637], [-6.334, -5.562, 22.66], [-4.771, -0.461, 22.66], [-3.181, -9.301, 23.278], [-1.587, -4.211, 23.282], [-4.73, -4.184, 23.298], [-6.322, -9.286, 23.293]]}, "structure_relaxed_in_r2scan": {"lattice_angstrom": [[-6.291, 0.0, 0.0], [-3.145, -10.195, 0.0], [-3.932, -2.896, 38.202]], "species": ["Nb", "Nb", "Nb", "Nb", "C", "C", "C", "C", "Nb", "Nb", "Nb", "Nb", "Nb", "Nb", "Nb", "Nb", "Ga", "Ga", "Ga", "Ga", "N", "N", "N", "N", "N", "N", "N", "N", "Al", "Al", "Al", "Al", "Ga", "Ga", "Ga", "Ga", "N", "N", "N", "N", "Al", "N", "Al", "N", "Al", "N", "Al", "N", "Ga", "N", "Ga", "N", "Ga", "N", "Ga", "N", "Al", "N", "Al", "N", "Al", "N", "Al", "N", "Ga", "N", "Ga", "N", "Ga", "N", "Ga", "N", "Al", "N", "Al", "N", "Al", "N", "Al", "N", "Ga", "N", "Ga", "N", "Ga", "N", "Ga", "N", "Al", "N", "Al", "N", "Al", "N", "Al", "N", "Ga", "N", "Ga", "N", "Ga", "N", "Ga", "N", "Al", "N", "Al", "N", "Al", "N", "Al", "N", "Ga", "N", "Ga", "N", "Ga", "N", "Ga", "N", "Al", "Al", "Al", "Al", "N", "N", "N", "N", "N", "N", "N", "N", "Ga", "Ga", "Ga", "Ga", "Al", "Al", "Al", "Al", "N", "N", "N", "N", "N", "N", "N", "N", "Ga", "Ga", "Ga", "Ga", "Nb", "Nb", "Nb", "Nb", "C", "C", "Nb", "Nb", "Nb", "Nb", "C", "C", "C", "C", "Nb", "Nb", "Nb", "Nb", "C", "C", "C", "C", "Nb", "Nb", "Nb", "Nb", "C", "C", "Nb", "Nb", "Nb", "Nb", "C", "C", "C", "C", "Nb", "Nb", "Nb", "Nb", "C", "C", "C", "C", "Nb", "Nb", "Nb", "Nb", "C", "C", "Nb", "Nb", "Nb", "Nb", "C", "C", "C", "C"], "cartesian_positions_angstrom": [[-5.504, -10.089, -14.358], [-3.95, -4.996, -14.355], [-7.093, -5.021, -14.256], [-8.649, -10.122, -14.253], [-7.073, -8.738, -13.533], [-5.503, -3.646, -13.53], [-2.37, -3.642, -13.539], [-3.939, -8.742, -13.533], [-2.381, -7.367, -12.985], [-0.758, -2.272, -12.987], [-5.531, -7.358, -12.95], [-3.901, -2.254, -12.95], [-3.689, -9.751, -11.603], [-5.746, -4.674, -11.606], [-2.583, -4.658, -11.599], [-6.844, -9.768, -11.596], [-1.966, -1.872, -10.637], [-7.464, -6.974, -10.634], [-5.134, -1.874, -10.629], [-4.302, -6.973, -10.632], [-5.255, -9.884, -10.363], [-4.184, -4.765, -10.368], [-7.333, -4.793, -10.359], [-8.393, -9.866, -10.361], [-1.644, -1.876, -8.674], [-7.791, -6.977, -8.67], [-4.792, -1.872, -8.671], [-4.642, -6.968, -8.672], [-1.68, 0.012, -8.543], [-4.61, -5.081, -8.547], [-7.757, -5.09, -8.539], [-4.823, 0.015, -8.539], [-3.196, -2.548, -7.767], [-6.343, -2.548, -7.763], [-6.236, -7.645, -7.765], [-3.094, -7.646, -7.762], [-3.055, -4.498, -7.678], [-6.378, -9.595, -7.677], [-6.2, -4.498, -7.678], [-3.236, -9.595, -7.678], [-3.132, -5.091, -5.879], [-3.134, -6.986, -5.925], [-6.276, -5.092, -5.879], [-6.28, -6.986, -5.926], [-3.16, -10.189, -5.879], [-6.302, -1.889, -5.926], [-6.304, -10.189, -5.879], [-3.156, -1.889, -5.927], [-4.718, -7.645, -4.994], [-4.718, -9.611, -4.994], [-7.864, -7.645, -4.994], [-7.864, -9.611, -4.994], [-1.573, -2.548, -4.994], [-1.573, -4.514, -4.994], [-4.718, -2.548, -4.994], [-4.718, -4.514, -4.994], [-1.573, -5.086, -3.178], [-7.864, -6.978, -3.178], [-4.718, -5.086, -3.178], [-4.718, -6.978, -3.178], [-7.864, -10.184, -3.178], [-4.718, -1.881, -3.178], [-4.718, -10.184, -3.178], [-1.573, -1.881, -3.178], [-3.145, -7.645, -2.27], [-3.145, -9.611, -2.27], [-6.291, -7.645, -2.27], [-6.291, -9.611, -2.27], [-6.291, -2.548, -2.27], [-6.291, -4.514, -2.27], [-3.145, -2.548, -2.27], [-3.145, -4.514, -2.27], [-6.291, -5.086, -0.454], [-6.291, -6.978, -0.454], [-3.145, -5.086, -0.454], [-3.145, -6.978, -0.454], [-6.291, -10.184, -0.454], [-3.145, -1.881, -0.454], [-3.145, -10.184, -0.454], [-6.291, -1.881, -0.454], [-7.864, -7.645, 0.454], [-7.864, -9.611, 0.454], [-4.718, -7.645, 0.454], [-4.718, -9.611, 0.454], [-4.718, -2.548, 0.454], [-4.718, -4.514, 0.454], [-1.573, -2.548, 0.454], [-1.573, -4.514, 0.454], [-4.718, -5.086, 2.27], [-4.718, -6.978, 2.27], [-1.573, -5.086, 2.27], [-7.864, -6.978, 2.27], [-4.718, -10.184, 2.27], [-1.573, -1.881, 2.27], [-7.864, -10.184, 2.27], [-4.718, -1.881, 2.27], [-6.291, -7.645, 3.178], [-6.291, -9.611, 3.178], [-3.145, -7.645, 3.178], [-3.145, -9.611, 3.178], [-3.145, -2.548, 3.178], [-3.145, -4.514, 3.178], [-6.291, -2.548, 3.178], [-6.291, -4.514, 3.178], [-3.145, -5.086, 4.994], [-3.145, -6.978, 4.994], [-6.291, -5.086, 4.994], [-6.291, -6.978, 4.994], [-3.145, -10.184, 4.994], [-6.291, -1.881, 4.994], [-6.291, -10.184, 4.994], [-3.145, -1.881, 4.994], [-4.716, -7.639, 5.914], [-4.718, -9.601, 5.888], [-7.865, -7.636, 5.916], [-7.865, -9.598, 5.886], [-1.572, -2.538, 5.913], [-1.574, -4.502, 5.896], [-4.72, -2.539, 5.908], [-4.718, -4.503, 5.89], [-4.72, -5.076, 7.689], [-1.574, 0.03, 7.695], [-4.723, 0.033, 7.692], [-7.868, -5.072, 7.699], [-4.713, -6.967, 7.741], [-7.87, -6.964, 7.743], [-4.727, -1.863, 7.727], [-1.578, -1.868, 7.738], [-6.294, -9.582, 8.569], [-6.286, -4.468, 8.581], [-3.148, -9.591, 8.586], [-3.157, -4.481, 8.592], [-6.291, -7.625, 8.662], [-3.162, -2.517, 8.653], [-6.29, -2.507, 8.666], [-3.145, -7.632, 8.688], [-6.287, -5.03, 10.347], [-3.158, -5.059, 10.361], [-3.152, 0.034, 10.358], [-6.298, 0.039, 10.388], [-6.286, -6.898, 10.464], [-3.143, -6.929, 10.519], [-3.184, -1.853, 10.473], [-6.292, -1.86, 10.512], [-7.853, -9.524, 11.176], [-4.739, -9.524, 11.179], [-1.586, -4.447, 11.297], [-4.725, -4.463, 11.413], [-1.61, -2.434, 11.466], [-7.826, -7.444, 11.56], [-4.744, -7.434, 11.558], [-4.724, -2.396, 11.638], [-3.151, -4.632, 13.111], [-6.39, -4.758, 13.105], [-7.934, -9.778, 13.154], [-4.681, -9.725, 13.165], [-1.529, -3.348, 13.756], [-3.14, -8.474, 13.821], [-3.081, -1.944, 14.407], [-4.663, -7.043, 14.434], [-6.314, -1.948, 14.473], [-7.93, -7.06, 14.463], [-6.296, -5.68, 15.027], [-3.147, -5.668, 15.023], [-4.704, -0.592, 15.089], [-1.563, -0.606, 15.103], [-1.569, -4.261, 15.709], [-3.137, -9.367, 15.772], [-4.713, -4.313, 15.853], [-6.289, -9.426, 15.874], [-7.858, -7.982, 16.44], [-6.29, -2.883, 16.41], [-3.136, -2.863, 16.429], [-4.712, -7.956, 16.447], [-6.25, -6.629, 17.045], [-4.669, -1.548, 17.075], [-3.172, -6.646, 17.11], [-1.599, -1.567, 17.121], [-4.712, -5.187, 17.81], [-3.141, -0.1, 17.823], [-6.253, -3.714, 18.501], [-7.826, -8.81, 18.508], [-3.179, -3.75, 18.557], [-4.756, -8.839, 18.547], [-6.3, -7.506, 19.164], [-4.725, -2.415, 19.175], [-1.564, -2.394, 19.188], [-3.141, -7.484, 19.176], [-4.726, -6.067, 19.74], [-3.15, -0.967, 19.744], [-7.86, -6.154, 19.971], [-6.29, -1.056, 19.977], [-4.724, -9.83, 20.535], [-3.153, -4.734, 20.538], [-6.289, -4.712, 20.543], [-7.866, -9.81, 20.546], [-3.126, -8.474, 21.165], [-1.546, -3.376, 21.166], [-6.326, -8.498, 21.212], [-4.754, -3.398, 21.208], [-7.874, -7.026, 21.888], [-6.302, -1.931, 21.889], [-3.112, -5.565, 22.611], [-1.546, -0.472, 22.614], [-6.316, -5.603, 22.628], [-4.749, -0.501, 22.633], [-3.157, -9.341, 23.277], [-1.57, -4.248, 23.282], [-4.717, -4.223, 23.294], [-6.297, -9.326, 23.292]]}}], "notes_on_the_results": {"notes": ["the search could add or remove atoms at the chemical potentials given, as if from a reservoir, and the interface energy includes what that gained; had the two crystals been their only source, with pure elements left over or the alloy's proportions shifted, the same cells would give 2.18 J/m², or less if those elements reacted in turn"]}, "run_times": ["structure search with the learned potential PET-MAD, 4 runs (172 to 211 atoms): 705 to 1,293 s each on 16 vCPUs (AMD EPYC).", "r²SCAN relaxation in our DFT code, 2 runs (210 to 211 atoms): 182 to 256 s each on 16 vCPUs (AMD EPYC, Intel Xeon).", "r²SCAN single point in our DFT code (211 atoms): 2,024 s on 16 vCPUs (Intel Xeon).", "r²SCAN single point in our DFT code (210 atoms): 289 s on 16 vCPUs (AMD EPYC)."]}